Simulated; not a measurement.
{"formula": "SiB6", "space_group": "Pm-3m", "property": "the elastic constants, and the bulk, shear and Young's moduli", "method": {"name": "small strains, starting from the crystal as relaxed in optB88-vdW", "program": "VASP 6.6.1", "run_in": "optB88-vdW", "as_run": ["VASP strained the relaxed crystal, in optB88-vdW."], "by_quantity": ["elastic constant C₁₁, elastic constant C₁₂, elastic constant C₁₃, elastic constant C₃₃, elastic constant C₄₄, elastic constant C₆₆: optB88-vdW; from a calculation that gave no moduli"], "in_general": "The cell is strained slightly along each independent direction, its atoms are relaxed, and the elastic constants are read from the stresses, in the ground state's own method and magnetic order. The moduli are Hill's means for a dense polycrystal at 0 K. They say how a perfect crystal gives at first, and nothing of when it yields or breaks. Our DFT code, VASP or ABINIT gives the forces and stresses, and our own scripts fit the constants to them. Outside our DFT code they also relax the atoms, and they correct VASP's stress for its cutoff."}, "notes": ["VASP strained the relaxed crystal, in optB88-vdW."], "caution": "Some of these results are doubtful; see the notes after them.", "values": {"bulk_modulus_in_GPa": null, "shear_modulus_in_GPa": null, "Young's_modulus_in_GPa": null}, "structure": {"cell": {"a": 4.139}, "sites": [["Si", "1a", 0, 0, 0], ["B", "6f", 0.1999, 0.5, 0.5]], "relaxed_in": "optB88-vdW", "starting_structure": "a calculated one from the Materials Project"}, "notes_on_the_results": {"notes": ["Elastic constants in GPa (atoms relaxed under strains of about 2%): C₁₁ = 400, C₁₂ = 23.2, C₄₄ = −6.1.", "The crystal is mechanically unstable, and has no moduli: the strain ε₆ lowers its energy."], "on_the_method": {"caveats": ["The crystal is mechanically unstable, and has no moduli: the strain ε₆ lowers its energy.", "This cubic structure comes from an early report, and calculations find it mechanically unstable. Real SiB₆ is a far larger, disordered orthorhombic crystal."]}}, "run_times": {"this_calculation": ["The learned potential PET-OMat, finite-difference Hessian to precondition DFT's relaxation, 2 runs (7 atoms): 11 s each on 4 vCPUs (AMD EPYC).", "VASP, optB88-vdW relaxation in a fixed cell for the elastic constants, 2 runs (7 atoms, 16×16×16 k-mesh, 3 steps): 2.1 to 3.5 min each on 16 vCPUs.", "Together these used 92 vCPU-minutes."]}}